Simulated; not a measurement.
{"formula": "WO2F2", "space_group": "Pmc2_1", "property": "refractive index and optical absorption", "method": {"name": "r²SCAN+rVV10 by independent particles, moved to HSE06's gap, without excitons, local fields, phonons or spin–orbit coupling", "program": "dft", "known_error": "In our tests on 54 crystals with direct gaps over 1.2 eV, it missed the refractive index measured below the gap by 3% on average, while Abbe numbers were about a quarter too high, and absorption near the edge was often only half the measured."}, "notes": ["Local fields would lower the index and the absorption most for light polarised perpendicular to its layers. In our tests on four layered semiconductors, that index less the one within the layers was 0.2 to 0.6 too high, so a large birefringence may be half the real one, and a small one many times too small or of the wrong sign. If p, d or f levels of W form a band edge, spin–orbit coupling mixes them, which can brighten a weak or forbidden transition, though not one that parity forbids, and can shrink the spread between polarisations.", "The onsets share the error of HSE06's gap. In our tests on 25 oxides of early transition metals to which it gave 2 to 4 eV, HSE06 missed the measured gap, mostly an edge of absorption, by 0.4 eV on average, and was usually too wide.", "Coordinates of k are in the reciprocal axes of the conventional cell.", "The remaining notes are on the crystal's structure and ground state.", "The gap in r²SCAN+rVV10 is typically 20 to 30% too narrow, by our tests."], "values": {"refractive_index_at_long_wavelengths": 1.7, "electronic_permittivity": 2.88, "refractive_index_at_589_nm": 1.73, "refractive_index_at_589_nm_by_polarisation": {"along a": 1.6, "along b": 1.79, "along c": 1.8}, "birefringence_at_long_wavelengths": 0.176, "birefringence_at_589_nm": 0.199, "abbe_number": 27, "onset_of_direct_absorption_at_1_per_μm_eV": 5.16, "onset_above_band_gap_eV": 1.37, "onset_of_direct_absorption_at_10_per_μm_eV": 5.21, "direct_absorption_at_589_nm_per_μm": 0, "efficiency_of_an_ideal_solar_cell_0.5_μm_thick_by_direct_absorption_percent": 0.0}, "structure": {"cell": {"a": 6.459, "b": 3.878, "c": 7.67}, "sites": [["W", "2a", 0, 0.0539, 0], ["O", "2a", 0, 0.0052, 0.2284], ["O", "2a", 0, 0.496, 0.481], ["F", "4c", 0.2798, 0.0186, 0.4654]], "relaxed_in": "r²SCAN+rVV10", "starting_structure": "a calculated one from the Materials Project"}, "ground_state": {"method": "r²SCAN+rVV10", "program": "dft", "energy_above_hull_meV_per_atom": 60, "magnetic_order": "none"}, "notes_on_the_results": {"notes": ["Every transition is moved up by 1.06 eV, which makes the least direct gap 4.80 eV, as in HSE06. The band gap in HSE06 is 3.80 eV, and without phonons nothing is absorbed between the two.", "The transition across r²SCAN+rVV10's least direct gap, at the zone-boundary point k = (0.5, 0.5, 0), is forbidden or nearly so: its Kane energy 2|p|²/m is under 0.01 eV. The first transition at that point whose mean Kane energy is 1 eV or more lies 1.83 eV higher.", "Direct absorption that is under 1 per μm, but can still matter in a thick piece, begins at the least direct gap of 4.80 eV.", "Some polarisation reaches 1 per μm at 5.16 eV, and at 6.17 eV all of them do, a spread of 1.02 eV. By axis, it is first reached at 6.17 eV along a, 5.16 eV along b and 5.16 eV along c.", "Up to 12 eV, the mean ε₂, smoothed by 0.1 eV, has peaks of 7.6 at 6.9 eV, 1.6 at 9.0 eV, 3.1 at 10.1 eV and 2.2 at 11.2 eV.", "The remaining notes are on the crystal's structure and ground state.", "The crystal lies 60 meV per atom above another structure of this formula, one from the Materials Project in space group Cmcm."]}, "run_times": {"this_property": ["HSE06 single point with band energies (10 atoms, 54 k-points, bands at 2 k-points): 21 s on 16 vCPUs (AMD EPYC).", "r²SCAN+rVV10 single point with independent-particle optics (10 atoms, 90 k-points, 45-point k-mesh for the optics, 88 bands, k·p interpolation between the k-points): 46 s on 4 vCPUs (AMD EPYC).", "r²SCAN+rVV10 single point with independent-particle optics (10 atoms, 90 k-points, 1 k-point for the optics, 31 empty bands): 23 s on 4 vCPUs (AMD EPYC).", "Together these used 10 vCPU-minutes."]}}